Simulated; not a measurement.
{"formula": "Sr5Ga6", "space_group": "Cmmm", "property": "relaxed structure and formation energy", "method": {"name": "r²SCAN", "program": "dft", "known_error": "On alloys and other crystals with few anions or none in our tests, it missed measured formation enthalpies by 0.05 eV per atom and volumes by 1.5% on average. Its competing phases and elements may have used any of our builds. Put on one zero, their energies agreed within 0.13 meV per atom in nine of ten, but about one magnetic run in fifty ended in another state."}, "notes": ["A learned potential took the relaxation's first steps, and DFT finished it. No distortion of lower symmetry was looked for, except any that an order of spins or orbitals brings, so the crystal may be unstable against one.", "The hull is built from a list of measured and predicted phases of these elements, in the same method. Most of those were relaxed by a learned potential and then loosely by DFT, which in a few left the potential's cell as it was.", "The states at the Fermi level are averaged over about 0.1 eV.", "A label such as Sr1 counts that element's sites, in the structure's order.", "The formation energy is relative to fcc Sr (ferromagnetic in r²SCAN, unlike the real metal; the moments lower that metal by about 8 meV per Sr atom) and α-Ga."], "caution": "Some of these results are doubtful; see the notes after them.", "structure": {"cell": {"a": 4.366, "b": 31.301, "c": 4.792}, "sites": [["Sr", "2a", 0, 0, 0], ["Sr", "4i", 0, 0.3869, 0], ["Sr", "4j", 0, 0.1962, 0.5], ["Ga", "4i", 0, 0.2714, 0], ["Ga", "4j", 0, 0.0825, 0.5], ["Ga", "4j", 0, 0.4601, 0.5]], "relaxed_in": "r²SCAN", "before_relaxation": {"source": "a calculated one from the Alexandria database", "space_group": "Cmmm", "cell": {"a": 4.405, "b": 31.539, "c": 4.788}, "sites": [["Sr", "2a", 0, 0, 0], ["Sr", "4i", 0, 0.3859, 0], ["Sr", "4j", 0, 0.1963, 0.5], ["Ga", "4i", 0, 0.2721, 0], ["Ga", "4j", 0, 0.0837, 0.5], ["Ga", "4j", 0, 0.4601, 0.5]]}}, "values": {"formation_energy_eV_per_atom": -0.511, "energy_above_hull_meV_per_atom": 18, "cohesive_energy_eV_per_atom": 2.88, "band_gap_eV": 0.0, "states_at_fermi_level_per_eV_per_atom": 0.67, "unenhanced_sommerfeld_coefficient_mJ_per_K2_per_mol_of_atoms": 1.58, "density_g_per_cm3": 4.34, "volume_Å3_per_atom": 29.76, "magnetic_order": "none", "dimensions_of_bonding": 3, "is_polar": false, "nearest_neighbours_Å": {"Ga–Ga": 2.5, "Sr–Ga": 3.31}, "neighbours": {"Sr1": "12 Ga (8 at 3.47 and 4 at 3.52 Å) and 4 Sr at 4.16 Å", "Sr2": "7 Ga (2 at 3.31, 4 at 3.38 and 1 at 3.62 Å) and 6 Sr at 4.16 Å", "Sr3": "7 Ga (2 at 3.36, 4 at 3.40 and 1 at 3.56 Å) and 6 Sr (2 at 4.01 and 4 at 4.16 Å)", "Ga1": "2 Ga at 2.56 Å (117° apart) and 7 Sr (2 at 3.36, 4 at 3.40 and 1 at 3.62 Å)", "Ga2": "2 Ga at 2.56 Å (117° apart) and 7 Sr (4 at 3.38, 2 at 3.52 and 1 at 3.56 Å)", "Ga3": "3 Ga (1 at 2.50 and 2 at 2.56 Å) and 6 Sr (2 at 3.31 and 4 at 3.47 Å)"}, "lowest_mixture_of_other_formulas": [{"formula": "Sr8Ga7", "space_group": "P2_13", "share_of_atoms": 0.606, "formation_energy_eV_per_atom": -0.481, "structure_is_from": "the Materials Project"}, {"formula": "SrGa2", "space_group": "P6/mmm", "share_of_atoms": 0.394, "formation_energy_eV_per_atom": -0.602, "structure_is_from": "the Materials Project"}], "energy_above_that_mixture_meV_per_atom": 18}, "notes_on_the_results": {"notes": ["Learned potentials relaxed some other structures of this formula and put them higher, and DFT didn't calculate them, so one may still be lower. The nearest is in space group P6_3/mcm, and is estimated to lie about 25 meV per atom higher.", "The relaxed crystal is itself among the listed phases, one from Alexandria.", "No lower state came from starting with parallel or opposed spins."]}, "run_times": {"relaxation_and_ground_state": ["The learned potential PET-MAD, first guess at the structure, which DFT may not use (11 atoms): 16 s on 4 vCPUs (Intel Xeon).", "r²SCAN single point, 8 runs: from 7 s (11 atoms, 120 k-points, light settings) to 88 s (22 atoms, 60 k-points, spin-polarised, light settings) on 4 vCPUs, summing to 5.7 min.", "r²SCAN single point, 2 runs: 8 s (11 atoms, 432 k-points) and 13 s (22 atoms, 60 k-points, spin-polarised, light settings) on 16 vCPUs (AMD EPYC).", "r²SCAN relaxation (11 atoms, 140 k-points, 6 steps): 13 s on 16 vCPUs (AMD EPYC).", "r²SCAN single point with band energies (11 atoms, 140 k-points, bands at 150 k-points): 26 s on 4 vCPUs (Intel Xeon 6975P-C).", "Together these used 35 vCPU-minutes."]}}